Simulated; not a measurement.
{"formula": "Rb2UO2S2", "space_group": "C2/m", "property": "refractive index and optical absorption", "method": {"name": "r²SCAN with spin–orbit coupling, by independent particles, with the shift that would give HSE06's gap without the coupling, and without excitons, local fields or phonons", "program": "dft", "known_error": "In our tests it missed 15 measured gaps of compounds of Tl, Pb or Bi by 0.4 eV on average, mostly too low, and eight refractive indices were 4% too high."}, "notes": ["Each transition is smeared by 0.1 eV, which limits how well an onset is placed.", "The remaining notes are on the crystal's structure and ground state.", "The gap in r²SCAN+rVV10 is typically 20 to 30% too narrow, by our tests.", "With spin–orbit coupling a gap in r²SCAN+rVV10 is usually too narrow, so it needn't be nearer the real one than the gap without."], "caution": "Some of these results are doubtful; see the notes after them.", "values": {"refractive_index_at_long_wavelengths": 2.05, "electronic_permittivity": 4.18, "refractive_index_at_589_nm": 2.21, "refractive_index_at_589_nm_by_polarisation": {"at 18° from a": 1.94, "at 12° from c": 2.16, "along b": 2.5}, "birefringence_at_long_wavelengths": 0.323, "birefringence_at_589_nm": 0.562, "abbe_number": null, "onset_of_direct_absorption_at_1_per_μm_eV": 2.49, "onset_above_band_gap_eV": 0.13, "onset_of_direct_absorption_at_10_per_μm_eV": 2.74, "direct_absorption_at_589_nm_per_μm": 0, "efficiency_of_an_ideal_solar_cell_0.5_μm_thick_by_direct_absorption_percent": 12.2}, "structure": {"cell": {"a": 12.857, "b": 4.084, "c": 7.525, "beta": 119.93}, "sites": [["Rb", "4i", 0.1761, 0, 0.6936], ["U", "2a", 0, 0, 0], ["O", "4i", 0.1575, 0, 0.0668], ["S", "4i", 0.456, 0, 0.7323]], "relaxed_in": "r²SCAN+rVV10", "starting_structure": "a guess, made by putting other elements into another crystal's structure, and relaxing or resizing it with learned potentials"}, "ground_state": {"method": "r²SCAN+rVV10", "program": "dft", "energy_above_hull_meV_per_atom": 0, "magnetic_order": "none"}, "notes_on_the_results": {"notes": ["Every transition is moved up by 1.04 eV, which without the coupling would make the least direct gap 2.76 eV, as in HSE06. The coupling narrows r²SCAN's least direct gap by 0.33 eV, to 1.39 eV, which the shift makes 2.43 eV. It narrows r²SCAN's band gap by 0.35 eV, and the same change turns the 2.71 eV in HSE06 into 2.36 eV.", "Some polarisation reaches 1 per μm at 2.45 eV, and at 2.81 eV all of them do, a spread of 0.36 eV. The first polarisation lies at 3° from c and the last at 18° from a, 81° apart.", "Up to 9 eV, the mean ε₂, smoothed by 0.1 eV, has 5 peaks, of which the lowest in energy and the most prominent are 2.8 at 2.9 eV, 2.7 at 3.7 eV, 2.2 at 4.5 eV and 6.3 at 8.7 eV.", "The mean index rises by 0.3086 from 656 to 486 nm, for an Abbe number of 3.9, which doesn't count, since the crystal absorbs at or near those wavelengths.", "Sunlight (AM1.5G) offers 8.0 mA/cm² above the band gap of 2.36 eV, of which a film 500 nm thick on a mirror, with no reflection at its front, absorbs 6.5 by direct transitions. With only the radiative loss of a perfect absorber with that gap, a film's efficiency would be 12.2%.", "Without the coupling, by the same functional and shift, absorption would reach 1 per μm at 2.76 eV, which is 0.05 eV above its band gap of 2.71 eV; the spread between polarisations would be 0.09 eV; the index at 589 nm would be 2.20; the Abbe number would be 5.7; a film's efficiency would be 7.6%.", "With an empty 5f shell, the real absorption can begin far under HSE06's gap. UO₃'s begins about 1 eV under it (Wei et al., Chem. Sci. 16, 6744, 2025), and uranyl salts absorb from 2.5 eV (Skrodzki et al., Sci. Rep. 8, 11629, 2018), though our HSE06 gives UO₂F₂ a gap of 5.0 eV. r²SCAN misplaces the f levels of uranium, so the transitions from or to them are unreliable."]}, "run_times": {"this_property": ["r²SCAN single point, 2 runs (7 atoms): 9 s (54 k-points) and 16 s (225 k-points) on 4 vCPUs (Intel Xeon).", "r²SCAN single point with band energies, 3 runs (7 atoms, 54 k-points): from 15 s (bands at 15 k-points) to 30 s (bands at 117 k-points) on 4 vCPUs (Intel Xeon), summing to 71 s.", "HSE06 single point with band energies (7 atoms, 54 k-points, bands at 7 k-points): 1.9 min on 16 vCPUs (Intel Xeon).", "r²SCAN+SOC single point with band energies (7 atoms, 54 k-points, with a search for the band edges over many further k-points): 9 s on 16 vCPUs (Intel Xeon).", "r²SCAN+SOC single point with independent-particle optics (7 atoms, 135 k-points, 3,645-point k-mesh for the optics, 88 empty bands): 27 min on 16 vCPUs (AMD EPYC).", "r²SCAN single point with independent-particle optics (7 atoms, 135 k-points, 3,645-point k-mesh for the optics, 72 bands): 36 s on 16 vCPUs (Intel Xeon).", "r²SCAN single point with independent-particle optics (7 atoms, 108 k-points, 72 bands, k·p interpolation between the k-points): 40 s on 4 vCPUs (Intel Xeon).", "Together these used 8.1 vCPU-hours."]}}